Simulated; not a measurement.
{"formula": "MgAuGa", "space_group": "Pnma", "property": "orbital make-up of the electronic states", "method": {"name": "r²SCAN, with Löwdin's projections of the states", "program": "our DFT code", "known_error": "In our tests on 61 crystals, our DFT code and VASP agreed within 0.05 eV on a centre and 1 point on a share nine times in ten, but another choice of orbitals often changes a share by 10 to 60% of itself, and typically moves a centre by 0.1 eV, or by 0.3 for an early metal's d and 0.7 for a metal's p."}, "notes": ["Our DFT code projects the states on free atoms' orbitals, made orthogonal by Löwdin's method, and our own script averages over energy, so counts and shares are approximate.", "A shell's centre is the mean energy of the middle 80% of its filled states, over all its element's atoms, and its marks are the means around their 10% and 90% points. Its count includes its share of the bonds, so a formally empty shell has one too.", "Energies are from the Fermi level, and states are counted down to −12 eV, or −17 for Ga 4s and Ga 4p. A shell may have gaps between its marks, so its centre is a mean and needn't be a level. Weight in a distant band can pull a mark far out, and the centre too.", "Densities of states are of both spins, and are converged to about 5%, except beside narrow peaks and in dips. Those at the Fermi level are averaged over about 0.1 eV, so beside a steep edge they take in its tail.", "The rest of the states lies in shells that aren't named, such as most elements' outer s, or in no orbital, as between the atoms. Most metals' empty p shells aren't projected on, so their neighbours' counts and shares take in part of that weight.", "These states are calculated without spin–orbit coupling, which would split Au 5d."], "structure": {"cell": {"a": 6.514, "b": 4.099, "c": 8.102}, "sites": [["Mg", "4c", 0.0388, 0.25, 0.1669], ["Au", "4c", 0.2662, 0.25, 0.854], ["Ga", "4c", 0.158, 0.25, 0.5475]], "relaxed_in": "r²SCAN", "starting_structure": "a calculated one from the Open Quantum Materials Database"}, "values": {"filled_shells": {"Au 5d": {"electrons_per_atom": 9.6, "centre_eV": -5.56, "lower_mark_eV": -6.5, "upper_mark_eV": -4.4}, "Ga 4s": {"electrons_per_atom": 1.4, "centre_eV": -6.66, "lower_mark_eV": -9.7, "upper_mark_eV": -1.7}, "Ga 4p": {"electrons_per_atom": 2.8, "centre_eV": -3.55, "lower_mark_eV": -7.4, "upper_mark_eV": -0.6}}, "states_at_the_fermi_level_per_eV_per_atom": 0.3, "mean_states_per_eV_per_atom_in_ranges_from_the_fermi_level": {"−1.5 to 0 eV": 0.32, "−0.3 to 0 eV": 0.32, "0 to 0.3 eV": 0.29, "0 to 1.5 eV": 0.25}, "shares_at_the_fermi_level_percent": {"Ga 4p": 53, "Au 5d": 8, "Ga 4s": 7, "the rest": 32}, "states_at_the_fermi_level_per_eV_per_atom_of_its_element": {"Au 5d": 0.076, "Ga 4s": 0.06, "Ga 4p": 0.48}}, "ground_state": {"method": "r²SCAN", "program": "our DFT code", "energy_above_hull_meV_per_atom": 0, "magnetic_order": "none"}, "notes_on_the_results": {"notes": ["Within 1.5 eV of the Fermi level the density of states, per eV and atom and averaged over about 0.1 eV, is highest (0.35) at −1.10 eV. Within 1.5 eV of the Fermi level it is lowest (0.22) at +0.90 eV."]}, "run_times": {"this_property": ["Our DFT code, r²SCAN single point with density of states (12 atoms, 270 k-points, 1,280-point k-mesh for the density of states): 24 s on 16 vCPUs (AMD EPYC)."]}}